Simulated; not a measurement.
{"formula": "Cs3RuF6", "space_group": "C2/m", "property": "relaxed structure and formation energy", "method": {"name": "r²SCAN", "program": "dft", "known_error": "On oxides and halides in our tests, it missed measured formation enthalpies by 0.07 eV per atom and volumes by 1% on average. Its competing phases and elements may have used any of our builds. Put on one zero, their energies agreed within 0.13 meV per atom in nine of ten, but about one magnetic run in fifty ended in another state."}, "notes": ["A learned potential took the relaxation's first steps, and DFT finished it. No distortion of lower symmetry was looked for, except any that an order of spins or orbitals brings, so the crystal may be unstable against one.", "The hull is built from a list of measured and predicted phases of these elements, in the same method. Most of those were relaxed by a learned potential and then loosely by DFT, which in a few left the potential's cell as it was.", "In our tests the cohesive energies of 22 transition metals missed by 0.4 eV per atom on average, and a compound carries its elements' errors in proportion.", "A label such as Cs1 counts that element's sites, in the structure's order.", "The formation energy is relative to bcc Cs, hcp Ru and F₂ molecules.", "The calculation leaves out spin–orbit coupling, which is strong on Ru, and can change or remove the moments, and with them the order and any gap.", "r²SCAN can choose the wrong magnetic order, or give one to a crystal that really has none."], "caution": "Some of these results are doubtful; see the notes after them.", "values": {"formation_energy_eV_per_atom": -2.609, "energy_above_hull_meV_per_atom": 13, "cohesive_energy_eV_per_atom": 3.97, "band_gap_eV": 0.87, "gap_is_direct": false, "least_direct_gap_eV": 0.89, "density_g_per_cm3": 4.73, "volume_Å3_per_atom": 21.55, "magnetic_order": "ferromagnetic", "kind_of_order_is_decided_in_this_method": false, "net_moment_μB_per_formula_unit": 1.0, "dimensions_of_bonding": 3, "is_polar": false, "nearest_neighbours_Å": {"Ru–F": 2.0, "Cs–F": 2.84}, "neighbours": {"Cs1": "6 F (4 at 2.84 and 2 at 2.86 Å) [CsF₆ octahedron, angles 81 to 99°]", "Cs2": "9 F at 2.99 to 3.49 Å [3 more F at 3.92 to 4.00 Å]", "Ru": "6 F (2 at 2.00 and 4 at 2.01 Å) [RuF₆ octahedron]", "F1": "1 Ru at 2.00 Å and 4 Cs (1 at 2.86, 1 at 3.13 and 2 at 3.32 Å)", "F2": "1 Ru at 2.01 Å and 4 Cs at 2.84 to 3.49 Å"}, "shortest_distances_of_other_pairs_Å": {"Cs–Ru": 3.97}, "lowest_mixture_of_other_formulas": [{"formula": "Cs2RuF6", "space_group": "P-3m1", "share_of_atoms": 0.675, "formation_energy_eV_per_atom": -2.616, "structure_is_by_analogy": true}, {"formula": "CsF", "space_group": "Fm-3m", "share_of_atoms": 0.3, "formation_energy_eV_per_atom": -2.856, "structure_is_from": "the Materials Project"}, {"formula": "Ru", "share_of_atoms": 0.025}], "energy_above_that_mixture_meV_per_atom": 13}, "structure": {"cell": {"a": 11.371, "b": 6.531, "c": 6.947, "beta": 123.33}, "sites": [["Cs", "2a", 0, 0, 0], ["Cs", "4i", 0.2379, 0, 0.7309], ["Ru", "2d", 0, 0.5, 0.5], ["F", "4i", 0.3, 0, 0.2295], ["F", "8j", 0.0447, 0.2825, 0.3441]], "relaxed_in": "r²SCAN", "before_relaxation": {"source": "a calculated one from the Alexandria database", "space_group": "C2/m", "cell": {"a": 11.599, "b": 6.66, "c": 7.008, "beta": 123.85}, "sites": [["Cs", "2a", 0, 0, 0], ["Cs", "4i", 0.2405, 0, 0.7326], ["Ru", "2d", 0, 0.5, 0.5], ["F", "4i", 0.2996, 0, 0.2226], ["F", "8j", 0.046, 0.2844, 0.3453]]}}, "notes_on_the_results": {"notes": ["The lowest orders that were compared lie within 1 meV per magnetic atom of each other, so in this method the crystal would order only below about 10 K, if at all, unless other pairs of spins couple more strongly.", "Learned potentials relaxed some other structures of this formula and put them higher, and DFT didn't calculate them, so one may still be lower. The nearest is in space group Fm-3m, and is estimated to lie about 10 meV per atom higher.", "The relaxed crystal is itself among the listed phases, one from Alexandria.", "The magnetic order is undecided, since the lowest states are too close to rank with confidence.", "The band gap is indirect, from the zone-boundary point k = (1, 0, 0) to Γ. Both edges of the gap belong to the minority spin. The least direct gap within one spin lies at the zone-boundary point k = (1, 0, 0). Here k is in the reciprocal axes of the conventional cell.", "Without a U, the gap in r²SCAN of a compound with moments on an open d shell can be several times too narrow."]}, "run_times": {"relaxation_and_ground_state": ["The learned potential PET-MAD, first guess at the structure, which DFT may not use (10 atoms): 9 s on 4 vCPUs (AMD EPYC).", "r²SCAN single point, 6 runs (10 atoms): from 11 s (100 k-points, light settings) to 30 s (108 k-points, spin-polarised, light settings) on 4 vCPUs (Intel Xeon), summing to 2.5 min.", "r²SCAN single point, 9 runs (spin-polarised): from 11 s (20 atoms, 54 k-points, light settings) to 23 s (20 atoms, 98 k-points) on 16 vCPUs (Intel Xeon), summing to 2.9 min.", "r²SCAN relaxation (10 atoms, 100 k-points, spin-polarised, 5 steps): 12 s on 16 vCPUs (AMD EPYC).", "r²SCAN single point with band energies, 2 runs (10 atoms, 196 k-points, spin-polarised): 26 s (bands at 18 k-points) and 42 s (bands at 151 k-points) on 16 vCPUs (Intel Xeon).", "Together these used 78 vCPU-minutes."]}}